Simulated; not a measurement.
{"formula": "Ba6NiAu3", "space_group": "P2_1/c", "property": "orbital make-up of the electronic states", "method": {"name": "r²SCAN, with Löwdin's projections of the states", "program": "our DFT code", "known_error": "In our tests on 61 crystals, our DFT code and VASP agreed within 0.05 eV on a centre and 1 point on a share nine times in ten, but another choice of orbitals often changes a share by 10 to 60% of itself, and typically moves a centre by 0.1 eV, or by 0.3 for an early metal's d and 0.7 for a metal's p."}, "notes": ["Our DFT code projects the states on free atoms' orbitals, made orthogonal by Löwdin's method, and our own script averages over energy, so counts and shares are approximate.", "A shell's centre is the mean energy of the middle 80% of its filled states, over all its element's atoms, and its marks are the means around their 10% and 90% points. Its count includes its share of the bonds, so a formally empty shell has one too.", "Energies are from the Fermi level, and states are counted down to −12 eV, or −17 for Ba 5p. A shell may have gaps between its marks, so its centre is a mean and needn't be a level. Weight in a distant band can pull a mark far out, and the centre too.", "Densities of states are of both spins, and are converged to about 5%, except beside narrow peaks and in dips. Those at the Fermi level are averaged over about 0.1 eV, so beside a steep edge they take in its tail.", "The rest of the states lies in shells that aren't named, such as most elements' outer s, or in no orbital, as between the atoms. Most metals' empty p shells aren't projected on, so their neighbours' counts and shares take in part of that weight.", "The empty d shell of Ba is projected on for the shares, and not for the counts.", "The d shell of Ba is wide enough to take in part of the neighbours' states, so its weight at the Fermi level can be too high.", "These states are calculated without spin–orbit coupling, which would split Au 5d and Ba 5p."], "structure": {"cell": {"a": 7.881, "b": 8.596, "c": 14.092, "beta": 123.58}, "sites": [["Ba", "4e", 0.0892, 0.051, 0.2423], ["Ba", "4e", 0.2465, 0.689, 0.0757], ["Ba", "4e", 0.3818, 0.1734, 0.0714], ["Ni", "2a", 0, 0, 0], ["Au", "2d", 0.5, 0, 0.5], ["Au", "4e", 0.3021, 0.1082, 0.7521]], "relaxed_in": "r²SCAN", "starting_structure": "a calculated one from the Alexandria database"}, "values": {"filled_shells": {"Ba 5p": {"electrons_per_atom": 6.0, "centre_eV": -14.29, "lower_mark_eV": -14.5, "upper_mark_eV": -14.1}, "Ni 3d": {"electrons_per_atom": 9.2, "centre_eV": -1.44, "lower_mark_eV": -1.5, "upper_mark_eV": -1.3}, "Au 5d": {"electrons_per_atom": 9.9, "centre_eV": -4.58, "lower_mark_eV": -4.9, "upper_mark_eV": -4.4}}, "states_at_the_fermi_level_per_eV_per_atom": 0.63, "mean_states_per_eV_per_atom_in_ranges_from_the_fermi_level": {"−1.5 to 0 eV": 1.01, "−0.3 to 0 eV": 0.67, "0 to 0.3 eV": 0.57, "0 to 1.5 eV": 1.23}, "shares_at_the_fermi_level_percent": {"Ba 5d": 63, "Ni 3d": 2, "Au 5d": 1, "the rest": 33}, "states_at_the_fermi_level_per_eV_per_atom_of_its_element": {"Ba 5d": 0.66, "Ni 3d": 0.15, "Au 5d": 0.025}}, "ground_state": {"method": "r²SCAN", "program": "our DFT code", "energy_above_hull_meV_per_atom": 59, "magnetic_order": "none"}, "notes_on_the_results": {"notes": ["Within 1.5 eV of the Fermi level the density of states, per eV and atom and averaged over about 0.1 eV, is highest (4.42) at −1.45 eV. It stays above half of that from −1.58 to −1.32 eV, which reaches beyond those 1.5 eV. Unaveraged, it is under 0.002, as in a gap or a very light band, from about −1.32 to −1.12 eV."]}, "run_times": {"this_property": ["Our DFT code, r²SCAN single point with density of states, 2 runs (20 atoms, 60 k-points, 432-point k-mesh for the density of states): 3.8 to 4.9 min each on 16 vCPUs (Intel Xeon).", "Of these, the runs added for the analysis of the shells (methods run: r²SCAN) used 61 vCPU-minutes.", "Of these, the runs added for the analysis of the Fermi level (methods run: r²SCAN) used 78 vCPU-minutes.", "A calculation may also rest on runs that weren't added for it."]}}